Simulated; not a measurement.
{"formula": "Sm2O3", "space_group": "C2/m", "property": "relaxed structure and ground state", "method": {"name": "vdW-DF3-opt2", "program": "VASP 6.6.1", "in_general": "The crystal is relaxed with density functional theory in VASP, a plane-wave PAW code, using vdW-DF3-opt2, a nonlocal van der Waals functional, with spin. DFT starts from a learned potential's guess (PET-MAD or PET-OMat) where that lies near the starting structure, and from the starting structure too where the guess goes far. A few collinear magnetic orders are tried wherever a moment survives, and the relaxation keeps the starting symmetry unless such an order lowers it. All this is at 0 K, for perfectly ordered crystals, without zero-point energy, spin–orbit coupling or a Hubbard U. VASP gives the energies, forces and stresses, and our own optimiser moves the atoms and the cell, with the stress corrected for the finite cutoff.", "caveats": ["Holding 4f in the core can leave false steps in formation energy against La and Lu, which keep it in the valence. We haven't measured them in vdW-DF3-opt2. A frozen 4f shell overstates the lanthanides' contraction. In our r²SCAN tests against measured cells, insulators' volumes were typically 2% too large with Pr or Nd and 1 to 2% too small with Dy to Tm, against 0.5% too large with Y, La or Lu.", "Our PAW files hold the 4f electrons of Sm in the core, as those of a trivalent ion, so its 4f moments and levels are left out unless a method treats that shell by name."]}, "notes": ["Sm is calculated as trivalent, with its 4f electrons held in the core, so their moment and levels are left out.", "Holding 4f in the core can leave false steps in formation energy against La and Lu, which keep it in the valence. We haven't measured them in vdW-DF3-opt2. A frozen 4f shell overstates the lanthanides' contraction. In our r²SCAN tests against measured cells, insulators' volumes were typically 2% too large with Pr or Nd and 1 to 2% too small with Dy to Tm, against 0.5% too large with Y, La or Lu."], "values": {"volume_Å3_per_atom": 14.9, "density_g_per_cm3": 7.77, "formation_energy_eV_per_atom": -3.624, "band_gap_eV": 3.76, "least_direct_gap_eV": 3.88, "magnetic_order_without_4f_moments": "none"}, "structure": {"cell": {"a": 14.191, "b": 3.612, "c": 8.848, "beta": 99.83}, "sites": [["Sm", "4i", 0.135, 0, 0.4877], ["Sm", "4i", 0.1899, 0, 0.1375], ["Sm", "4i", 0.4661, 0, 0.1883], ["O", "2a", 0, 0, 0], ["O", "4i", 0.0267, 0, 0.6555], ["O", "4i", 0.2962, 0, 0.3737], ["O", "4i", 0.3248, 0, 0.0278], ["O", "4i", 0.371, 0, 0.7149]], "relaxed_in": "vdW-DF3-opt2", "starting_structure": "a measured one from the Crystallography Open Database", "before_relaxation": {"space_group": "C2/m", "cell": {"a": 14.197, "b": 3.627, "c": 8.856, "beta": 99.99}, "sites": [["Sm", "4i", 0.1346, 0, 0.49], ["Sm", "4i", 0.19, 0, 0.1378], ["Sm", "4i", 0.4663, 0, 0.1879], ["O", "2a", 0, 0, 0], ["O", "4i", 0.0259, 0, 0.6562], ["O", "4i", 0.2984, 0, 0.3738], ["O", "4i", 0.325, 0, 0.0265], ["O", "4i", 0.3711, 0, 0.7136]]}}, "measured": ["Measured at an unlisted temperature: a = 14.197 Å, b = 3.627 Å, c = 8.856 Å and β = 99.99° (Schleid and Meyer, Journal of the Less-Common Metals 149, 73, 1989; COD 1530724). The relaxed volume is 0.5% smaller. In the measured cell, the relaxed fractional coordinates put every atom within 0.04 Å of its measured place."], "notes_on_the_results": {"notes": ["Relaxed Sm₂O₃: space group C2/m, 15 atoms in the primitive cell, 14.90 Å³ per atom, 7.77 g/cm³", "Neighbours: Sm1 and Sm2 have 7 O at 2.29 to 2.76 Å. Sm3 has 7 O (6 at 2.25 to 2.56 and 1 at 3.14 Å). O1 has 6 Sm (4 at 2.56 and 2 at 2.76 Å). O2 has 4 Sm (2 at 2.27, 1 at 2.31 and 1 at 2.43 Å). O3 has 5 Sm (3 at 2.30 to 2.36, 1 at 2.65 and 1 at 3.14 Å). O4 has 4 Sm (1 at 2.25, 1 at 2.29 and 2 at 2.31 Å). O5 has 5 Sm (1 at 2.32, 2 at 2.47 and 2 at 2.54 Å). The shortest Sm–Sm distance is 3.32 Å.", "Formation energy: −3.624 eV per atom, from rhombohedral Sm (space group R-3m) and O₂ molecules.", "Magnetism: no moments survive from a start with parallel spins. Sm's 4f moment is left out, since its 4f electrons are held in the core.", "Band gap (vdW-DF3-opt2): 3.76 eV, indirect, from a point near k = (0, 0.53, 0) to the zone-boundary point k = (1, 0, 0). The least direct gap is 3.88 eV, at a point near k = (0.88, 0, −0.06). Here k is in the reciprocal axes of the conventional cell."]}, "run_times": {"this_calculation": ["VASP, vdW-DF3-opt2 single point, 2 runs (15 atoms): 74 s (25 k-points, spin-polarised, light settings) and 1.7 min (108 k-points) on 32 vCPUs (AMD EPYC).", "The learned potential PET-OMat, finite-difference Hessian to precondition DFT's relaxation (15 atoms): 10 s on 4 vCPUs (Intel Xeon).", "VASP, vdW-DF3-opt2 relaxation (15 atoms, 25 k-points, 3 steps): 75 s on 32 vCPUs (AMD EPYC).", "VASP, vdW-DF3-opt2 single point with band energies (15 atoms, 60 k-points, bands at 119 k-points): 2.8 min on 32 vCPUs (AMD EPYC).", "Together these used 3.7 vCPU-hours."]}}